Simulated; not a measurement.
{"formula": "CaCuZn3", "space_group": "Cmcm", "property": "Bader charges", "method": {"name": "r²SCAN, with Bader's analysis of the density", "program": "our DFT code", "known_error": "In our tests on over 100 crystals, our DFT code's and VASP's mean charges of an element differed by 0.01 e in the median, and by about 0.3 e at most, in perchlorates, where our DFT code's match a calculation with all the electrons."}, "notes": ["Sites are numbered by element in the order of the structure's list, and are given only where an element's atoms differ by 0.05 e or more.", "A Bader charge is not an oxidation state: in a salt it's usually smaller, and in an alloy it also counts how the atoms share the space.", "Our own script averages the atoms' charges, and gives any maximum of the density on a bond between two like atoms of a non-metal or metalloid to those atoms.", "Electrons between the atoms, as in an electride, count as an atom's unless the density has a maximum there."], "values": {"mean_charges_e": {"Ca": 1.41, "Cu": -0.64, "Zn": -0.25}, "charges_of_unlike_sites_e": {"Zn1": -0.44, "Zn2": -0.16}, "mean_basin_volumes_Å3": {"Ca": 14.2, "Cu": 19.4, "Zn": 18.7}}, "structure": {"cell": {"a": 5.823, "b": 10.608, "c": 5.8}, "sites": [["Ca", "4c", 0, 0.2471, 0.25], ["Cu", "4c", 0, 0.6378, 0.25], ["Zn", "4c", 0, 0.8657, 0.25], ["Zn", "8e", 0.2641, 0, 0]], "relaxed_in": "r²SCAN", "starting_structure": "a calculated one from the Alexandria database"}, "ground_state": {"method": "r²SCAN", "program": "our DFT code", "energy_above_hull_meV_per_atom": 56, "magnetic_order": "none"}, "run_times": {"this_property": ["Our DFT code, r²SCAN single point with Bader charges (10 atoms, 560 k-points): 35 s on 4 vCPUs (AMD EPYC)."]}}